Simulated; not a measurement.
{"formula": "SrLaMg2Ru", "space_group": "P4/mmm", "property": "optical response and colour of a metal", "method": {"name": "r²SCAN", "program": "dft", "known_error": "In our tests on 21 metals, its reflectance near 633 nm missed the measured one by 4 percentage points in the median, but by 19 to 28 in copper, TiN and AuAl₂, and in an earlier test by 38 in VN."}, "notes": ["The spectrum is that of independent particles, without local fields or spin–orbit coupling. The free electrons' damping isn't calculated, but taken as 0.1 eV. The transitions between bands are smeared by 0.1 eV, and their lifetimes, which would smooth peaks and dips, are left out.", "A reflectance is a flat surface's at normal incidence, and the colour is that of its mirror reflection in daylight. They and ε are means over polarisations. The film is free-standing and has that mean ε, and the sunlight is AM1.5G. The sphere is far smaller than the wavelength, and a value for a range is a mean over photon energy. The dip is the lowest clear local minimum from 390 to 750 nm, and its place is only rough.", "r²SCAN misplaces the f levels of La, so the transitions from or to them are unreliable.", "The lowest plasmon is taken as the first energy at which ε₁ rises through zero with an ε₂ under 2, or under 5 if that zero is sharp. The strongest peak of energy loss can lie far higher. Over 8 eV ε₁ often grazes zero, so the plasmon can be many eV wide, and another zero could have counted. Its energy hasn't been tested against measurement."], "values": {"unscreened_plasma_energy_of_free_electrons_eV": 4.42, "least_unscreened_plasma_energy_over_polarisations_eV": 3.47, "polarisation_of_plasmon_and_onset": "along c", "lowest_plasmon_eV": 12.47, "interband_onset_eV": null, "reflectance_percent": {"450 nm": 41, "550 nm": 40, "633 nm": 39, "650 nm": 40}, "permittivity_at_633_nm": {"ε1": 0.51, "ε2": 8.0}, "dip_in_reflectance": {"wavelength_nm": 620, "reflectance_percent": 38}, "interband_ε2": {"0.5 eV": 59, "0.75 eV": 26, "1 eV": 15, "1.25 eV": 9.5, "1.5 eV": 7.3, "2 eV": 8.2, "3 eV": 9.9, "5 eV": 4.5}, "colour_CIELAB": {"L*": 70, "a*": -1, "b*": -2, "C*": 3}, "sunlight_absorbed_by_an_opaque_piece_percent": 43, "daylight_through_a_10_nm_film_percent": 42, "width_of_hyperbolic_range_eV": 0.0, "absorption_of_a_small_sphere_in_water_um2_per_um3": {"400 to 700 nm": 25, "700 to 1350 nm": 11}, "mean_interband_ε2_from_800_to_2500_nm": 20}, "structure": {"cell": {"a": 5.388, "c": 5.075}, "sites": [["Sr", "1a", 0, 0, 0], ["La", "1c", 0.5, 0.5, 0], ["Mg", "2e", 0, 0.5, 0.5], ["Ru", "1d", 0.5, 0.5, 0.5]], "relaxed_in": "r²SCAN", "starting_structure": "a calculated one from the Alexandria database"}, "ground_state": {"method": "r²SCAN", "program": "dft", "energy_above_hull_meV_per_atom": 68, "magnetic_order": "none"}, "notes_on_the_results": {"notes": ["The free electrons' plasma energy is 4.42 eV (3.5 across c and 5.9 along c). The plasmon is given for light polarised along c, where the crystal conducts best. That polarisation's ε₁ first rises through zero at 2.10 eV, but with an ε₂ of 7.4 that is too damped to count as a plasmon. The lowest zero that is sharp, or has little loss, is the plasmon at 12.47 eV.", "Up to 8 eV, the mean ε₂ of the transitions between bands has a local peak of 11 at 2.5 eV. For light polarised along c, the ε₂ of the transitions between bands is already over 1 at 0.3 eV, the lowest energy that is looked at, so no onset is given. A clear window, in which it stays under 1 just above the plasmon, is looked for only where the plasmon lies under 5 eV.", "At 633 nm, by axis, ε is 1.7 + 8.9i across c and −1.9 + 6.4i along c. Depending on the polarisation, it reflects 37% across c and 43% along c, a contrast of 6 points.", "Between 0.5 and 5 eV, a small sphere of it in water absorbs with its most prominent peak at 1.85 eV, where its cross-section for each volume is 24 μm² per μm³ and ε is −4.2 + 5.7i for the polarisation that absorbs most. By 5 eV that cross-section has risen further, to 109. The sphere's plasmon needs ε₁ near −3.5 and a small ε₂.", "From 2.29 eV to 2.88 eV, ε₁ is negative for one polarisation and positive for another, and that is the widest of several such stretches. But to count as hyperbolic it has to be larger in size than ε₂ in both, and no such range is 0.05 eV wide. Within that stretch it comes nearest at 2.54 eV, where ε is −1.5 + 9.4i across c and 2.1 + 13i along c."]}, "run_times": {"this_property": ["r²SCAN single point with independent-particle optics (5 atoms, 384 k-points, 96-point k-mesh for the optics, 93 bands, k·p interpolation between the k-points): 64 s on 4 vCPUs (Intel Xeon)."]}}